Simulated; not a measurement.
{"film": "amorphous In–Zn oxide (In:Zn = 1:3)", "defect": "one added H", "method": "Plane-wave PAW DFT in VASP 6.6.1, with the potentials In_d, Ga_d_GW, Zn, O and H, at 450 eV, in a periodic amorphous cell of about 72 metal atoms, made self-consistent at the one k-point (¼, ¼, ¼). Each run begins with a rough one in PBEsol, which in a charged cell gives a BRMIX warning, as it starts from neutral atoms. Every run is a single point at a structure that r²SCAN relaxed in our DFT code, in a cell that a learned potential had quenched. A defect's structure is a minimum from a search about one site. It needn't be the lowest there, nor its charge the stable one. The cell has one defect for about 100 O, and a uniform background cancels any charge. Its O are matched to the perfect film's by the least movement, which also names any vacant site, and a distance from the defect is from the nearest of that site and its H. r²SCAN and LAK are meta-GGAs, and HSE06 is a screened hybrid. A hyperfine coupling, as ESR or ENDOR sees it, is between the cell's one unpaired electron and a nucleus, with the atoms at rest, scalar relativity and no spin–orbit coupling. It has an isotropic (Fermi contact) part and a dipolar one, and its principal values include both. The core's polarisation is included for O, and left out for the metals. The nuclear g-factors are 5.586 for ¹H, −0.758 for ¹⁷O, 1.231 for ¹¹⁵In, 1.344 for ⁶⁹Ga and 0.350 for ⁶⁷Zn, from PySCF's table. An atom's spin is that within its own sphere, so the atoms' spins add up to less than one, and H's small sphere holds only about 37% of a neutral H atom's. The spread is the share of the atoms over which the spin lies, by the participation ratio of their spins' sizes. The pattern's standard deviation is that in field of all the ESR lines together, resolved splittings included, from the couplings of all the cell's In, Ga and H, taken as those isotopes, over all directions, at a g of 2 and in a much greater field. It isn't one line's width, and where one nucleus gives most of it, ESR may see separate lines. In, Ga and Zn count as bonded to O within 2.65, 2.35 and 2.5 Å, and to H within 2.45, 2.2 and 2.25, and H to O within 1.3.", "film's_making": "The film is modelled by 7 cubic, periodic and stoichiometric cells of 153 atoms, with no surface and no hydrogen of their own. A learned potential cooled each from a melt, at 30 K/ps from 1,900 to 700 K, at no pressure. Most compositions were cooled more slowly, but those like this one then tend to crystallise. 3 more of this film's cells were dropped for beginning to crystallise. r²SCAN relaxed the cells to zero pressure, though a cube keeps a shear stress of about 1 GPa, and aged them: it put a vacancy (neutral, and +2) or a proton at each O, or a hydride beside each metal atom, relaxed, undid that and relaxed again, and kept any form that was over 0.04 eV lower with no O–O or metal–metal bond. A wider search can still find lower ones. A sputtered or ALD film isn't made so, and its structure may differ.", "known_errors": "Such a form is almost never the stable one, and many sites have none. Of about 2,100, 99% lay over the mean of the two neighbouring charges in HSE06, and a neutral H atom by 1.7 to 3.2 eV. In eight small radicals in r²SCAN, each element's largest principal values were on average within 3% of those of PySCF with all electrons. In another, whose spin lies in a p orbital of O, r²SCAN's isotropic part there was 50% too large, and HSE06's 4%. At a Zn with spin in its d shell, the core's term that is left out can exceed the isotropic coupling. In six defects' cells in r²SCAN, four k-points moved the largest isotropic coupling by at most 3%, though in three the gap closed, so a larger cell, which wasn't tried, might not hold the electron so. LAK's and HSE06's values are at r²SCAN's structure, and would differ at their own. No second code has repeated a film.", "lab_check": "Against the largest principal values at ten nuclei, of interstitial Zn in ZnSe, H in CaF₂, muonium in MgO and the radicals ZnH, GaO and InO, HSE06's median miss was 5%, with eight within 30%, which passes our bars of 15% and three quarters. r²SCAN's was 5%, and LAK's 6%. But the only Ga and In among them, in GaO and InO, were 46 and 68% too small in HSE06, 30 and 44% in r²SCAN, and 10 and 12% in LAK. We found no measured coupling of a vacancy, or in a film.", "series": "Hyperfine couplings: added H atoms in amorphous In–Zn oxide (In:Zn = 1:3)", "cell": {"name": "cell 5, site 138", "atoms_with_no_defect": "In18 Zn54 O81", "side_Å": 12.4, "film's_density_g/cm³": 6.03}, "charge": "0", "hydrogen_is": "H on metal", "atoms_within_4_Å_of_the_defect_or_described_below,_by_their_numbers_in_this_cell,_xyz_in_Å": "H 153: 0.00 0.00 0.00; Zn 31: 0.33 -1.54 0.70; O 91: -0.39 2.05 -0.36; Zn 57: -1.98 0.72 -0.35; O 149: 2.25 -1.17 0.78; O 107: -0.36 -0.99 2.45; O 105: -2.38 -1.19 0.32; O 116: 0.28 -2.40 -1.15; Zn 34: -1.58 -1.81 -1.40; O 140: -1.70 0.00 -2.32; Zn 55: 2.68 -0.47 -1.26; O 148: 2.85 1.25 -0.29; Zn 64: 2.69 0.61 1.51; O 138: 1.67 1.00 -2.47; O 124: -2.37 1.37 1.56; Zn 44: -0.92 2.67 1.44; Zn 66: -2.20 -0.40 2.36; In 12: 1.59 2.76 -0.90; In 1: -0.15 1.02 -3.46; O 79: -0.13 -3.47 1.38; O 145: 1.81 1.17 3.11; Zn 36: 0.29 0.20 3.81; In 7: 0.55 -4.49 -0.30", "about_this_form": ["This form is a minimum in r²SCAN, but not in HSE06. Relaxing it in HSE06 in our DFT code led to another structure, with a move of 1.0 Å and a formation energy about 2.0 eV lower, whose highest electron lies in the conduction band. All values here, HSE06's included, are at r²SCAN's structure."], "electrons": "one fewer than O²⁻, OH⁻, H⁻ and H₂ need, as with a neutral H atom or a hole on O", "spin's_spread": {"r²SCAN": 0.045, "LAK": 0.045, "HSE06": 0.038}, "atom_with_the_most_spin_in_its_sphere": {"r²SCAN": "H 153", "LAK": "H 153", "HSE06": "H 153"}, "nuclei,_which_are_any_H_and_the_atoms_with_the_most_spin_or_contact_density": [{"nucleus": "¹H of atom 153", "neighbours_(and_how_many_O_each_metal_has)": "Zn at 1.73 Å (4 O), Zn at 2.13 Å (5 O); nearest O at 2.12 and 2.66 Å", "spin_in_s,_p_and_d": {"r²SCAN": "0.227 0.001 0.000", "LAK": "0.228 0.001 0.000", "HSE06": "0.256 0.001 0.000"}, "isotropic_coupling_MHz": {"r²SCAN": 877, "LAK": 874, "HSE06": 972}, "principal_values_MHz": {"r²SCAN": [875, 877, 878], "LAK": [872, 875, 876], "HSE06": [970, 972, 974]}}, {"nucleus": "¹⁷O of atom 91", "neighbours_(and_how_many_O_each_metal_has)": "Zn at 1.97 Å (4 O), Zn at 2.07 Å (5 O), In at 2.17 Å (6 O), In at 2.24 Å (6 O); H at 2.12 Å", "from_the_defect_Å": 2.12, "in_the_perfect_film": "Zn at 1.97 Å (4 O), Zn at 2.05 Å (5 O), In at 2.17 Å (6 O), In at 2.24 Å (6 O)", "moved_from_there_Å": 0.03, "spin_in_s,_p_and_d": {"r²SCAN": "0.007 0.102 0.000", "LAK": "0.007 0.112 0.000", "HSE06": "0.007 0.101 0.000"}, "isotropic_coupling_MHz": {"r²SCAN": -57, "LAK": -64, "HSE06": -56}, "principal_values_MHz": {"r²SCAN": [-37, -38, -96], "LAK": [-44, -44, -104], "HSE06": [-36, -37, -95]}}, {"nucleus": "⁶⁷Zn of atom 31", "neighbours": "O at 1.96, 1.96, 2.04 and 2.10 Å; H at 1.73 Å; nearest metal Zn at 2.85 Å", "from_the_defect_Å": 1.73, "in_the_perfect_film": "O at 1.93, 1.94, 2.00 and 2.08 Å; nearest metal Zn at 2.90 Å", "moved_from_there_Å": 0.15, "spin_in_s,_p_and_d": {"r²SCAN": "-0.007 0.017 0.082", "LAK": "-0.009 0.015 0.088", "HSE06": "-0.005 0.022 0.071"}, "isotropic_coupling_MHz": {"r²SCAN": -38.1, "LAK": -41.9, "HSE06": -30.5}, "principal_values_MHz": {"r²SCAN": [-13.7, -43.9, -56.7], "LAK": [-16.4, -47.7, -61.4], "HSE06": [-5.8, -37.9, -47.7]}}, {"nucleus": "¹⁷O of atom 116", "neighbours_(and_how_many_O_each_metal_has)": "Zn at 1.96 Å (4 O), Zn at 2.01 Å (4 O), Zn at 2.04 Å (4 O), In at 2.27 Å (5 O)", "from_the_defect_Å": 2.68, "in_the_perfect_film": "Zn at 1.96 Å (4 O), Zn at 2.00 Å (4 O), Zn at 2.03 Å (4 O), In at 2.30 Å (5 O)", "moved_from_there_Å": 0.05, "spin_in_s,_p_and_d": {"r²SCAN": "0.003 0.068 0.000", "LAK": "0.004 0.070 0.000", "HSE06": "0.004 0.064 0.000"}, "isotropic_coupling_MHz": {"r²SCAN": -27.2, "LAK": -30.2, "HSE06": -25.2}, "principal_values_MHz": {"r²SCAN": [-14.1, -14.3, -53.3], "LAK": [-17.5, -17.8, -55.3], "HSE06": [-12.7, -13.0, -49.9]}}, {"nucleus": "⁶⁷Zn of atom 57", "neighbours": "O at 2.06, 2.06, 2.07, 2.11 and 2.12 Å; H at 2.13 Å; nearest metal Zn at 2.77 Å", "from_the_defect_Å": 2.13, "in_the_perfect_film": "O at 2.03, 2.05, 2.07, 2.10 and 2.12 Å; nearest metal Zn at 2.79 Å", "moved_from_there_Å": 0.05, "spin_in_s,_p_and_d": {"r²SCAN": "-0.004 -0.002 0.014", "LAK": "-0.004 -0.003 0.014", "HSE06": "-0.005 -0.002 0.012"}, "isotropic_coupling_MHz": {"r²SCAN": -19.1, "LAK": -17.1, "HSE06": -20.4}, "principal_values_MHz": {"r²SCAN": [-15.8, -19.5, -21.9], "LAK": [-13.8, -17.6, -19.9], "HSE06": [-17.2, -21.0, -22.9]}}, {"nucleus": "¹¹⁵In of atom 12", "neighbours": "O at 2.06, 2.07, 2.17, 2.27, 2.36 and 2.46 Å; nearest metal Zn at 3.17 Å", "from_the_defect_Å": 3.31, "in_the_perfect_film": "O at 2.05, 2.07, 2.17, 2.28, 2.35 and 2.47 Å; nearest metal Zn at 3.18 Å", "moved_from_there_Å": 0.02, "spin_in_s,_p_and_d": {"r²SCAN": "-0.001 -0.001 0.000", "LAK": "-0.001 -0.001 0.000", "HSE06": "-0.001 -0.001 0.000"}, "isotropic_coupling_MHz": {"r²SCAN": -27.0, "LAK": -31.0, "HSE06": -25.4}, "principal_values_MHz": {"r²SCAN": [-26.5, -26.9, -27.5], "LAK": [-30.2, -30.7, -32.1], "HSE06": [-25.1, -25.4, -25.8]}}, {"nucleus": "¹¹⁵In of atom 7", "neighbours": "O at 2.06, 2.08, 2.10, 2.19 and 2.27 Å; nearest metal Zn at 3.07 Å", "from_the_defect_Å": 4.53, "in_the_perfect_film": "O at 2.06, 2.08, 2.10, 2.18 and 2.30 Å; nearest metal Zn at 3.04 Å", "moved_from_there_Å": 0.03, "spin_in_s,_p_and_d": {"r²SCAN": "-0.001 0.000 0.001", "LAK": "-0.001 0.000 0.001", "HSE06": "-0.001 0.000 0.000"}, "isotropic_coupling_MHz": {"r²SCAN": -27.4, "LAK": -27.7, "HSE06": -22.2}, "principal_values_MHz": {"r²SCAN": [-25.8, -28.2, -28.3], "LAK": [-26.2, -28.4, -28.5], "HSE06": [-20.6, -22.9, -23.0]}}], "ESR_pattern's_standard_deviation_mT": {"whole": {"r²SCAN": 16.3, "LAK": 16.3, "HSE06": 17.8}, "without_the_nucleus_that_adds_most": {"r²SCAN": 4.5, "LAK": 4.8, "HSE06": 4.0}}, "run_times": ["r²SCAN single point with spin, and hyperfine couplings, in VASP (154 atoms): 905 s on 16 vCPUs (Intel Xeon).", "LAK single point with spin, and hyperfine couplings, in VASP (154 atoms): 2,087 s on 16 vCPUs (AMD EPYC).", "HSE06 single point with spin, and hyperfine couplings, in VASP (154 atoms): 2,603 s on 32 vCPUs (AMD EPYC)."]}